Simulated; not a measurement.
{"formula": "AgSc5Se8", "space_group": "F-43m", "property": "band gap", "method": {"name": "HSE06, without phonons or spin–orbit coupling, but for the values that name the coupling", "program": "dft", "known_error": "In our tests on 80 compounds of Cu or Ag, HSE06 missed the measured gap by 0.35 eV on average, and was usually too narrow."}, "structure": {"cell": {"a": 11.191}, "sites": [["Ag", "4a", 0, 0, 0], ["Sc", "4c", 0.25, 0.25, 0.25], ["Sc", "16e", 0.63, 0.63, 0.63], ["Se", "16e", 0.3827, 0.3827, 0.3827], ["Se", "16e", 0.8666, 0.8666, 0.8666]], "relaxed_in": "r²SCAN+rVV10", "starting_structure": "a calculated one from the Alexandria database"}, "values": {"band_gap_eV": 2.08, "gap_type": "direct", "valence_top_at": "Γ", "conduction_bottom_at": "Γ", "least_direct_gap_eV": 2.08, "band_gap_with_spin_orbit_eV": 2.0}, "ground_state": {"method": "r²SCAN+rVV10", "program": "dft", "energy_above_hull_meV_per_atom": 58, "band_gap_eV": 1.48, "magnetic_order": "none"}, "notes_on_the_results": {"notes": ["The gap with spin–orbit coupling is HSE06's, less the 0.08 eV that the coupling takes from the gap in r²SCAN on this structure."]}, "run_times": {"this_property": ["HSE06 single point (14 atoms, 4×4×4 k-mesh): 39 s on 16 vCPUs (Intel Xeon).", "r²SCAN single point, 2 runs (14 atoms): 18 s (5×5×5 k-mesh) and 21 s (3×3×3 k-mesh) on 4 vCPUs (AMD EPYC).", "r²SCAN single point with band energies, 2 runs (14 atoms, 3×3×3 k-mesh): 14 s (bands at 2 k-points) and 38 s (bands at 20 k-points) on 4 vCPUs (AMD EPYC).", "r²SCAN+SOC single point with band energies (14 atoms, 3×3×3 k-mesh, with a search for the band edges over many further k-points): 34 s on 16 vCPUs (AMD EPYC).", "Together these used 26 vCPU-minutes.", "Of these, the runs added for a study of the band edges with spin–orbit coupling (methods run: r²SCAN, r²SCAN+SOC) used 15 vCPU-minutes.", "A calculation may also rest on runs that weren't added for it."]}}